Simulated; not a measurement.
{"formula": "Cs3SnCl6", "space_group": "P2_1/c", "property": "Bader charges", "method": {"name": "r²SCAN+rVV10, with Bader's analysis of the density", "program": "our DFT code", "known_error": "In our tests on over 100 crystals, our DFT code's and VASP's mean charges of an element differed by 0.01 e in the median, and by about 0.3 e at most, in perchlorates, where our DFT code's match a calculation with all the electrons."}, "notes": ["A Bader charge is not an oxidation state: in a salt it's usually smaller, and in an alloy it also counts how the atoms share the space.", "Our own script averages the atoms' charges, and gives any maximum of the density on a bond between two like atoms of a non-metal or metalloid to those atoms.", "The values leave out spin–orbit coupling.", "The remaining notes are on the crystal's structure and ground state.", "r²SCAN+rVV10 can choose the wrong magnetic order, or give one to a crystal that really has none."], "caution": "The crystal's structure or ground state is in some doubt; see the notes after the results.", "structure": {"cell": {"a": 7.616, "b": 8.48, "c": 13.768, "beta": 124.53}, "sites": [["Cs", "2a", 0, 0, 0], ["Cs", "4e", 0.2858, 0.0798, 0.7526], ["Sn", "2d", 0.5, 0, 0.5], ["Cl", "4e", 0.1802, 0.0352, 0.2808], ["Cl", "4e", 0.2535, 0.6574, 0.0417], ["Cl", "4e", 0.4051, 0.2315, 0.0559]], "relaxed_in": "r²SCAN+rVV10", "starting_structure": "a calculated one from the Alexandria database"}, "values": {"mean_charges_e": {"Cs": 0.87, "Sn": 1.7, "Cl": -0.72}, "mean_basin_volumes_Å3": {"Cs": 39.2, "Sn": 16.5, "Cl": 36.1}}, "ground_state": {"method": "r²SCAN+rVV10", "program": "our DFT code", "energy_above_hull_meV_per_atom": 99, "magnetic_order": "antiferromagnetic"}, "notes_on_the_results": {"notes": ["The basins leave out 4% of the cell, where the density is under 0.001 electrons per bohr³.", "The remaining notes are on the crystal's structure and ground state.", "In r²SCAN+rVV10, a gap as narrow as this crystal's is often half the real one, or less.", "By the formula's charges, its Sn has a partly filled s shell, so in the real crystal those ions may split into two valences, and have no moments. In our tests the lowest forms of BaBiO₃, SrBiO₃ and BiO₂ had two Bi sites and no moments."]}, "run_times": {"this_property": ["Our DFT code, r²SCAN+rVV10 single point with Bader charges (40 atoms, 32 k-points, spin-polarised): 2.4 min on 16 vCPUs (Intel Xeon)."]}}